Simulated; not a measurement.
{"formula": "C16H20Br4CdN6O8", "space_group": "P-1", "property": "refractive index and optical absorption", "method": {"name": "r²SCAN+rVV10 by independent particles, moved to HSE06's gap, without excitons, local fields, phonons or spin–orbit coupling", "program": "dft", "known_error": "In our tests on 54 crystals with direct gaps over 1.2 eV, it missed the refractive index measured below the gap by 3% on average, while Abbe numbers were about a quarter too high, and absorption near the edge was often only half the measured."}, "notes": ["Local fields would lower the index and the absorption most for light polarised perpendicular to its layers. In our tests on four layered semiconductors, that index less the one within the layers was 0.2 to 0.6 too high, so a large birefringence may be half the real one, and a small one many times too small or of the wrong sign.", "Coordinates of k are in the reciprocal axes of the conventional cell.", "The remaining notes are on the crystal's structure and ground state.", "The gap in r²SCAN+rVV10 is typically 20 to 30% too narrow, by our tests."], "structure": {"cell": {"a": 8.553, "b": 9.072, "c": 9.118, "alpha": 74.34, "beta": 83.51, "gamma": 62.53}, "sites": [["Cd", "1a", 0, 0, 0], ["C", "2i", 0.1753, 0.7558, 0.3341], ["C", "2i", 0.1816, 0.2489, 0.8166], ["C", "2i", 0.2666, 0.1625, 0.0463], ["C", "2i", 0.3417, 0.6226, 0.4238], ["C", "2i", 0.3924, 0.4486, 0.446], ["C", "2i", 0.427, 0.4863, 0.9739], ["C", "2i", 0.4494, 0.673, 0.4794], ["C", "2i", 0.4711, 0.2974, 0.0202], ["O", "2i", 0.0355, 0.8152, 0.4062], ["O", "2i", 0.0467, 0.6856, 0.7101], ["O", "2i", 0.1538, 0.8806, 0.8026], ["O", "2i", 0.1945, 0.7939, 0.1928], ["N", "2i", 0.1662, 0.1504, 0.9531], ["N", "2i", 0.2846, 0.3202, 0.8209], ["N", "2i", 0.3376, 0.2636, 0.969], ["H", "2i", 0.0463, 0.7304, 0.5986], ["H", "2i", 0.1171, 0.8018, 0.7764], ["H", "2i", 0.1098, 0.9817, 0.7161], ["H", "2i", 0.1379, 0.5673, 0.732], ["H", "2i", 0.1168, 0.2675, 0.7135], ["H", "2i", 0.2888, 0.101, 0.1662], ["H", "2i", 0.3013, 0.5611, 0.023], ["H", "2i", 0.4122, 0.5317, 0.8499], ["H", "2i", 0.4046, 0.7758, 0.0302], ["H", "2i", 0.4826, 0.2472, 0.1435], ["Br", "2i", 0.2358, 0.3849, 0.3786], ["Br", "2i", 0.3754, 0.9094, 0.4529]], "relaxed_in": "r²SCAN+rVV10", "starting_structure": "a measured one from the Crystallography Open Database"}, "values": {"refractive_index_at_long_wavelengths": 1.73, "electronic_permittivity": 3.01, "refractive_index_at_589_nm": 1.77, "refractive_index_at_589_nm_by_polarisation": {"at 41° from c": 1.64, "at 60° from c": 1.79, "at 31° from b": 1.87}, "birefringence_at_long_wavelengths": 0.204, "birefringence_at_589_nm": 0.228, "abbe_number": 30, "onset_of_direct_absorption_at_1_per_μm_eV": 5.04, "onset_above_band_gap_eV": 0.21, "onset_of_direct_absorption_at_10_per_μm_eV": 5.08, "direct_absorption_at_589_nm_per_μm": 0, "efficiency_of_an_ideal_solar_cell_0.5_μm_thick_by_direct_absorption_percent": 0.0}, "ground_state": {"method": "r²SCAN+rVV10", "program": "dft", "energy_above_hull_meV_per_atom": 267, "magnetic_order": "none"}, "notes_on_the_results": {"notes": ["Every transition is moved up by 0.91 eV, which makes the least direct gap 4.84 eV, as in HSE06. That is also its band gap, to within 0.02 eV.", "The transition across r²SCAN+rVV10's least direct gap, at the zone-boundary point k = (0.5, 0, −0.5), is forbidden or nearly so: its Kane energy 2|p|²/m is under 0.01 eV. The first transition at that point whose mean Kane energy is 1 eV or more lies 0.27 eV higher.", "Some polarisation reaches 1 per μm at 5.00 eV, and at 5.16 eV all of them do, a spread of 0.16 eV. The first polarisation lies at 63° from b and the last at 34° from c, 88° apart.", "Up to 12 eV, the mean ε₂, smoothed, has peaks of 5.1 at 5.2 eV, 2.0 at 6.7 eV, 3.2 at 7.7 eV and 3.0 at 10.3 eV.", "The onsets share the error of HSE06's gap. In our tests on crystals other than halides to which it gave 4 to 6 eV, HSE06 missed 14 measured band gaps by 0.4 eV on average, nearly always too narrow, and 28 edges of absorption by as much, either way."]}, "run_times": {"this_property": ["HSE06 single point with band energies (55 atoms, 8 k-points, bands at 6 k-points): 60 s on 16 vCPUs (AMD EPYC).", "r²SCAN+rVV10 single point with independent-particle optics, 2 runs (55 atoms, 36 k-points): 45 s (1 k-point for the optics, 86 empty bands) and 10 min (141 empty bands) on 16 vCPUs (AMD EPYC).", "Together these used 3.2 vCPU-hours."]}}